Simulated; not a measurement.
{"formula": "Hf2PdPt3", "space_group": "P4mm", "property": "electric field gradients and quadrupole couplings", "method": {"name": "r²SCAN", "program": "our DFT code", "known_error": "These runs use's own PAW data, which differ from the ground state's."}, "notes": ["The gradients are for atoms at rest. Vzz is the tensor's principal value of largest size. A coupling is the size of eQVzz/h, for the isotope's tabulated quadrupole moment Q (Stone, IAEA, INDC(NDS)-0833, 2021). A site's number counts its element's sites in the structure's order.", "Spin–orbit coupling is left out, which can move the gradients at and beside Hf and Pt. In our tests it moved some heavy elements' by next to nothing, and Bi's in Bi₂Se₃ by over half."], "caution": "Some of these results are doubtful; see the notes after them.", "structure": {"cell": {"a": 3.433, "c": 8.7}, "sites": [["Hf", "1a", 0, 0, 0], ["Hf", "1b", 0.5, 0.5, 0.4971], ["Pd", "1a", 0, 0, 0.6635], ["Pt", "1a", 0, 0, 0.3444], ["Pt", "1b", 0.5, 0.5, 0.159], ["Pt", "1b", 0.5, 0.5, 0.8372]], "relaxed_in": "r²SCAN", "starting_structure": "a calculated one from the Open Quantum Materials Database"}, "values": {"sites": {"Hf1": {"Vzz_1e21_V_per_m2": 6.5, "asymmetry": 0.0, "isotope": "177Hf", "quadrupole_coupling_size_MHz": 530, "highest_NQR_line_MHz": 114}, "Hf2": {"Vzz_1e21_V_per_m2": 1.57, "asymmetry": 0.0, "isotope": "177Hf", "quadrupole_coupling_size_MHz": 128, "highest_NQR_line_MHz": 27.5}, "Pd": {"Vzz_1e21_V_per_m2": -8.96, "asymmetry": 0.0, "isotope": "105Pd", "quadrupole_coupling_size_MHz": 143, "highest_NQR_line_MHz": 42.9}, "Pt1": {"Vzz_1e21_V_per_m2": -26.0, "asymmetry": 0.0, "Vzz_axis": "along c (along its bonds to Hf and Pd)"}, "Pt2": {"Vzz_1e21_V_per_m2": -25.4, "asymmetry": 0.0, "Vzz_axis": "along c (along its bonds to Hf and Pt)"}, "Pt3": {"Vzz_1e21_V_per_m2": -25.1, "asymmetry": 0.0, "Vzz_axis": "along c (along its bonds to Hf and Pt)"}}}, "ground_state": {"method": "r²SCAN", "program": "our DFT code", "energy_above_hull_meV_per_atom": 70, "magnetic_order": "none"}, "notes_on_the_results": {"notes": ["By Löwdin's projections in our DFT code, Pt1's d orbitals hold 8.99 electrons, and dxy + dx²−y² − (dxz + dyz)/2 − dz² is −0.01, with z along the axis of Vzz; Pt2's d orbitals hold 9.02 electrons, and dxy + dx²−y² − (dxz + dyz)/2 − dz² is −0.01, with z along the axis of Vzz; Pt3's d orbitals hold 9.03 electrons, and dxy + dx²−y² − (dxz + dyz)/2 − dz² is −0.01, with z along the axis of Vzz. These counts move charge from anions to cations, so they compare only between sites with like neighbours, and to about 0.03 electron. A positive imbalance makes Vzz more positive, but uneven p orbitals, which aren't counted, often outweigh it.", "The gradient at Pd, Pt1, Pt2 and Pt3 is what is left of large parts that cancel. In our repeats of gradients over 0.3 × 10²¹ V/m² that passed our other checks, our DFT code's and VASP's sizes differed by over a quarter at 3 of 36 sites of Pd.", "At Hf1, Hf2 and Pd, a coarser mesh of k-points may change the gradient by up to a quarter, or by 0.04 × 10²¹ V/m² where it is small.", "We haven't compared a gradient at Pt1, Pt2 and Pt3 with measurement, so the known error doesn't cover it."]}, "run_times": {"this_property": ["Our DFT code, r²SCAN single point with electric field gradients (6 atoms, 3,888 k-points): 3.6 min on 4 vCPUs (Intel Xeon).", "Our DFT code, r²SCAN single point with electric field gradients on a coarser k-mesh as a check (6 atoms, 1,690 k-points): 1.7 min on 4 vCPUs (Intel Xeon).", "Our DFT code, r²SCAN single point (6 atoms, 784 k-points): 28 s on 4 vCPUs (AMD EPYC).", "Together these used 23 vCPU-minutes."]}}